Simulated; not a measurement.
{"formula": "V3AuC", "space_group": "Pm-3m", "property": "altermagnetism and spin splitting", "method": {"name": "r²SCAN", "program": "dft", "known_error": "Its classing of a given order agreed with a second analysis for all 137 antiferromagnets in our tests, so it is as sure as the calculated order and structure."}, "notes": ["The values leave out spin–orbit coupling.", "The remaining notes are on the crystal's structure and ground state.", "r²SCAN can give a metal moments that are too large, or that the real one lacks, and can choose the wrong order."], "caution": "The crystal's structure or ground state is in some doubt; see the notes after the results.", "structure": {"cell": {"a": 4.013}, "sites": [["V", "3c", 0, 0.5, 0.5], ["Au", "1a", 0, 0, 0], ["C", "1b", 0.5, 0.5, 0.5]], "relaxed_in": "r²SCAN", "starting_structure": "a calculated one from the Alexandria database"}, "values": {"is_altermagnet": false, "largest_spin_moment_within_a_sphere_μB": 0.98}, "ground_state": {"method": "r²SCAN", "program": "dft", "energy_above_hull_meV_per_atom": 23, "magnetic_order": "antiferromagnetic"}, "notes_on_the_results": {"notes": ["In the calculated order, spins are opposed in 2/3 of the V–V pairs at 2.84 Å and in 1/3 at 4.01 Å. The real crystal's pattern can be another.", "It isn't an altermagnet, since a translation takes one spin's atoms to the other's, which makes the two spins' bands the same at every k-point. None of the orders that were searched is one.", "The remaining notes are on the crystal's structure and ground state.", "In its magnetic order, a distortion shifts atoms by up to 0.01 Å, which is averaged out in the structure that is given."]}}